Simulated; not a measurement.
{"formula": "CaRh2Ga5", "space_group": "Immm", "property": "electric field gradients and quadrupole couplings", "method": {"name": "r²SCAN", "program": "dft", "known_error": "In our tests on 74 crystals, 83 quadrupole couplings of various elements lay typically 10% from the measured ones, and within 25% four times in five, though small ones can be far off."}, "notes": ["The gradients are for atoms at rest. Vzz is the tensor's principal value of largest size. A coupling is the size of eQVzz/h, for the isotope's tabulated quadrupole moment Q (Stone, IAEA, INDC(NDS)-0833, 2021). A site's number counts its element's sites in the structure's order."], "caution": "Some of these results are doubtful; see the notes after them.", "values": {"sites": {"Ca": {"Vzz_1e21_V_per_m2": 2.74, "asymmetry": 0.1, "isotope": "43Ca", "quadrupole_coupling_size_MHz": 2.7, "highest_NQR_line_MHz": 0.578}, "Rh": {"Vzz_1e21_V_per_m2": -5.83, "asymmetry": 0.57}, "Ga1": {"Vzz_1e21_V_per_m2": -15.2, "asymmetry": 0.06, "Vzz_axis": "along c (towards a neighbouring Rh)", "isotope": "69Ga", "quadrupole_coupling_size_MHz": 62.7, "highest_NQR_line_MHz": 31.4}, "Ga2": {"Vzz_1e21_V_per_m2": -4.58, "asymmetry": 0.51, "Vzz_axis": "along b", "isotope": "69Ga", "quadrupole_coupling_size_MHz": 19.0, "highest_NQR_line_MHz": 9.88}}}, "structure": {"cell": {"a": 3.869, "b": 7.141, "c": 10.226}, "sites": [["Ca", "2a", 0, 0, 0], ["Rh", "4j", 0.5, 0, 0.2649], ["Ga", "2d", 0.5, 0, 0.5], ["Ga", "8l", 0, 0.2001, 0.3553]], "relaxed_in": "r²SCAN", "starting_structure": "a calculated one from the Alexandria database"}, "ground_state": {"method": "r²SCAN", "program": "dft", "energy_above_hull_meV_per_atom": 80, "magnetic_order": "none"}, "notes_on_the_results": {"notes": ["By Löwdin's projections, Ga1's p orbital along the axis of Vzz holds 0.83 electrons, and the two across it 0.63 each on average; Ga2's p orbital along the axis of Vzz holds 0.74 electrons, and the two across it 0.67 each on average. These counts move charge from anions to cations, so they compare only between sites with like neighbours, and to about 0.03 electron. In our tests such counts followed large changes of a gradient, but not always those of about 10%.", "At Ca and Rh, a coarser mesh of k-points may change the gradient by up to a quarter, or by 0.04 × 10²¹ V/m² where it is small."]}, "run_times": {"this_property": ["r²SCAN single point with electric field gradients, 2 runs (8 atoms): 14 s (1,600 k-points) and 17 s (3,024 k-points) on 16 vCPUs (AMD EPYC).", "r²SCAN single point (8 atoms, 640 k-points): 28 s on 4 vCPUs (AMD EPYC).", "Together these used 10 vCPU-minutes."]}}